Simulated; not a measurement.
{"formula": "CsPdF3", "space_group": "Pm-3m", "property": "orbital make-up of the electronic states", "method": {"name": "r²SCAN, with Löwdin's projections of the states", "program": "our DFT code", "known_error": "In our tests on 61 crystals, our DFT code and VASP agreed within 0.05 eV on a centre and 1 point on a share nine times in ten, but another choice of orbitals often changes a share by 10 to 60% of itself, and typically moves a centre by 0.1 eV, or by 0.3 for an early metal's d and 0.7 for a metal's p."}, "notes": ["Our DFT code projects the states on free atoms' orbitals, made orthogonal by Löwdin's method, and our own script averages over energy, so counts and shares are approximate.", "A shell's centre is the mean energy of the middle 80% of its filled states, over all its element's atoms, and its marks are the means around their 10% and 90% points. Its count includes its share of the bonds, so a formally empty shell has one too.", "What a shell has below the lowest energy that is counted, as in the 2s bands of N, O and F, is left out, so its count can be short.", "Energies are from the valence-band top, and states are counted down to −12 eV, or −17 for Cs 5p. A shell may have gaps between its marks, so its centre is a mean and needn't be a level. Weight in a distant band can pull a mark far out, and the centre too.", "The shares of the highest filled and the lowest empty state are means over any states that are degenerate with them. Those within 0.3 eV can differ, since a flatter band nearby can outweigh that state.", "The rest of the states lies in shells that aren't named, such as most elements' outer s, or in no orbital, as between the atoms. Most metals' empty p shells aren't projected on, so their neighbours' counts and shares take in part of that weight.", "The empty d shell of Cs isn't projected on, so the other atoms' shares take in part of that weight.", "These states are calculated without spin–orbit coupling, which would split Cs 5p.", "The remaining notes are on the crystal's structure and ground state.", "r²SCAN can choose the wrong magnetic order, or give one to a crystal that really has none."], "caution": "The crystal's structure or ground state is in some doubt; see the notes after the results.", "structure": {"cell": {"a": 4.37}, "sites": [["Cs", "1a", 0, 0, 0], ["Pd", "1b", 0.5, 0.5, 0.5], ["F", "3c", 0, 0.5, 0.5]], "relaxed_in": "r²SCAN", "starting_structure": "a calculated one from the Open Quantum Materials Database"}, "values": {"filled_shells": {"Cs 5p": {"electrons_per_atom": 5.9, "centre_eV": -5.87, "lower_mark_eV": -6.4, "upper_mark_eV": -3.6}, "Pd 4d": {"electrons_per_atom": 8.3, "centre_eV": -1.43, "lower_mark_eV": -4.7, "upper_mark_eV": -0.3}, "F 2p": {"electrons_per_atom": 5.7, "centre_eV": -3.27, "lower_mark_eV": -5.3, "upper_mark_eV": -1.4}}, "shares_within_0.3_eV_of_the_valence_band_top_percent": {"Pd 4d": 66, "F 2p": 31, "the rest": 3}, "shares_within_0.3_eV_of_the_conduction_band_bottom_percent": {"Pd 4d": 76, "F 2p": 17, "the rest": 7}, "shares_of_the_highest_filled_state_percent": {"Pd 4d": 58, "F 2p": 39, "the rest": 3}, "shares_of_the_lowest_empty_state_percent": {"Pd 4d": 77, "F 2p": 12, "the rest": 11}}, "ground_state": {"method": "r²SCAN", "program": "our DFT code", "energy_above_hull_meV_per_atom": 0, "magnetic_order": "antiferromagnetic"}, "notes_on_the_results": {"notes": ["The highest energy at which Cs 5p holds most of the states is −5.53 eV, with no empty range between that and the next filled states.", "The remaining notes are on the crystal's structure and ground state.", "Without a U, the gap in r²SCAN of a compound with moments on an open d shell can be several times too narrow."]}, "run_times": {"this_property": ["Our DFT code, r²SCAN single point with density of states (10 atoms, 5×5×5 k-mesh, 11×11×11 k-mesh for the density of states, spin-polarised): 9 s on 16 vCPUs (Intel Xeon)."]}}